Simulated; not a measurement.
{"defect": "interstitial O", "place": "5.5 Å into the InP from interface 2, the lower cation-terminated (001) face of InP under Al₂O₃", "stack": "Al₂O₃ on In-terminated InP(001)", "series": ["interstitial O in a stack of Al₂O₃ on In-terminated InP(001), by its depth at interface 2, the lower cation-terminated (001) face of InP under Al₂O₃"], "model": "The clean cell has 262 atoms and is 11.8 × 11.8 Å in the plane. It repeats 19 Å of InP and 13 Å of amorphous Al₂O₃, with no vacuum. The cell is a periodic stack of 19 Å of InP(001), at its own r²SCAN lattice in the plane, and 13 Å of amorphous Al₂O₃, of about 3.2 g/cm³. The channel's two faces have 34 In–O and 2 In–H bonds. The film has just enough oxygen to close every shell. The learned potentials NEP89 and PET-MAD melted the film and cooled it over about 140 ps, with restraints that kept the faces' chosen bonds, the layers and a small dipole, and kept it from crystallising. It was chosen from several such quenches for a clean gap and a weak field in the channel, in r²SCAN, as Al₂O₃ on cation-terminated In₀.₅Ga₀.₅As(001), whose elements were then changed. r²SCAN made and undid 12 defects in it, to let it settle, and relaxed its atoms and its period. A real interface has many local structures, and this is only one model. The disorder of so small a cell leaves a built-in field of about 0.5 V/nm in the film, in HSE06, which shifts its levels with depth.", "method": "Plane-wave PAW DFT in our DFT code, with waves that fade out about a cutoff of 510 eV and end at 561, the one k-point (¼, ¼, ¼) and 0.01 eV of Gaussian smearing. The meta-GGA r²SCAN and the screened hybrid HSE06 each relaxed all the atoms, at a fixed lattice. The learned potential PET-MAD, which knows no charge, relaxed 78 starts near this site and proposed 30 forms. Rough neutral single points, and then the relaxed states' orbitals, suggested which charges could be stable with the Fermi level between about -0.2 and 1.6 eV on HSE06's scale below. No charge past ±4 was tried, nor past ±2 in a cell that differs from the clean one only by an O atom or an added H. r²SCAN relaxed the likeliest forms, and some that were built by rule, with the charge +2, +1, 0, −1 or −2. In each charge that it held, it also relaxed any new form among the lowest two that another learned potential found from those forms and 32 or more distortions. That search had two rounds, whose starts and forms are counted together, repeats included. The second had more and other distortions, and handed up to twice as many forms to r²SCAN. HSE06 relaxed the lowest of them and further starts, with the charge +2, +1, 0, −1 or −2. Each charge's lowest state was then solved again, in every functional, with a free spin and a search for lower electronic states. A charge counts only if it stays at the defect. Its periodic images are removed by this study's own solution of Komsa and Pasquarello's model, with a Gaussian charge and a fitted dipole between layers of calculated permittivity, lined up at the far atoms. As a check, HSE06 relaxed each state again in a cell of twice the area, without that search. A layer's band edges are calculated apart, in the same functional on a k-mesh, and lined up by the potential at its inner atoms. They are the bulk material's, and lack a thin layer's confinement, though a monolayer's are those of the lone sheet. A crystal's have r²SCAN's shift from spin–orbit coupling, which nothing else has, and a glass's lie in the tails of its bands. No energy has vibrations or temperature.", "known_errors": "Against 10 measured levels of dangling bonds at Si and SiC under SiO₂, HSE06 was 0.58 eV off on average (28% of the gap). That failed our check, as it did no better between like cases than predicting no change. On Si its +1/0 levels were on average 0.31 eV too low (28%), and its 0/−1 levels 0.13 eV too high (12%). On SiC those of a C adatom over a second-layer C, which may not be the measured centre, were 2.01 eV too high (62%). Against 46 measured levels of main-group defects in bulk crystals, placed in the middle of such stacks' channels, HSE06 gave a value for 43, and was 0.13 eV off on average (7% of the gap). That missed our marks, but beat predicting no change between like cases. Against 24 measured levels of transition metals placed likewise, HSE06 was 0.18 eV off on average (13% of the gap). That passed our check. Against 9 measured levels in insulators, which are less surely assigned, HSE06 gave a value for 7, and was 0.54 eV off on average (8% of the insulator's calculated gap), mostly too low. That missed our marks, but beat predicting no change between like cases. Against 36 measured valence offsets at insulators, HSE06 was 0.73 eV off on average (36% of their size), mostly too low. That missed our marks, but beat predicting no change between like cases. HSE06's isotropic hyperfine couplings were a median of 22% from 9 measured ones. That missed our marks, but beat predicting no change between like cases. This stack's HSE06 barrier for electrons from the valence edge of InP into amorphous Al₂O₃, as a mean over its interfaces, is 0.16 eV (4%) over the median of 2 laboratories' measurements, which span 0.6 eV. A 4×4 k-mesh moved r²SCAN's formation energies of seven defects by up to 0.03 eV (about 1%) in a stack on Si that is 12 Å wide, and a Si vacancy's by 0.18 eV (about 5%) in one of 11 Å. The search for forms had one round unless the method says two, and it can miss a lower one, above all in a glass. After one round, a harder search put some charge over 0.1 eV lower in r²SCAN in 18 of 70 random defects, by 0.55 eV on average (19% of those formation energies) and up to 1.3. After two, a third round did so in 8 of 50 others, by 0.47 eV on average (23% of those formation energies) and up to 1.0. A state with fewer than two unpaired electrons had our DFT code's light search for lower electronic states, and its standard one lowered none of 180 such states. In 139 defects, VASP's r²SCAN levels on the same structures differed by 0.02 eV on average (0.8% of the first layer's HSE06 gap).", "notes": ["At a level outside the gap of InP, one of the two charges would in time give its carrier to those bands. It stays at the defect here, since this thin cell's gap is wider or its own atoms hold it."], "conventions": "Edges, levels and orbitals count from each functional's own valence edge of InP, where that layer comes nearest to the defect. A formation energy has the Fermi level there, and exchanges atoms with O₂ molecules. Atoms keep their numbers in the clean stack. The near atoms' places count from the defect's centre, with z across the layers. Each is at its periodic image nearest that, so a bond may cross the cell's edge. An IAO charge is an atom's charge in our DFT code's intrinsic atomic orbitals. A distortion includes any shift of whole layers against each other, which so small a cell can exaggerate.", "band_edges_eV": {"HSE06": {"InP": {"valence": 0.0, "conduction": 1.32}, "amorphous Al₂O₃": {"valence": -1.26, "conduction": 4.18}}, "HISS": {"InP": {"valence": 0.0, "conduction": 1.7}, "amorphous Al₂O₃": {"valence": -1.71, "conduction": 4.8}}, "TASK": {"InP": {"valence": 0.0, "conduction": 1.78}, "amorphous Al₂O₃": {"valence": -0.79, "conduction": 5.33}}, "r²SCAN": {"InP": {"valence": 0.0, "conduction": 1.0}, "amorphous Al₂O₃": {"valence": -0.71, "conduction": 3.66}}, "G₀W₀ from HSE06, in the bulk crystal, on HSE06's scale, with no like correction to the defect's levels": {"known_error": "G₀W₀'s edges aren't shown to be better than the hybrids'. It has no vertex terms or vibrations, its gap of Si is 1.41 eV, or 26% over the 1.12 measured at room temperature, and a start from r²SCAN made seven crystals' gaps 6 to 15% narrower.", "InP": {"valence": -0.57, "conduction": 0.9}}}, "lowest held charges as the Fermi level rises through the gap of InP": {"HSE06": ["0"], "HISS": ["0"], "TASK": ["0"], "r²SCAN": ["0"]}, "charge_transition_levels": [{"charges": "+1/0", "eV": {"HSE06": -0.2, "HISS": -0.13, "TASK": -0.38}, "against InP": {"under the valence edge": ["HSE06", "HISS", "TASK"]}, "in_HSE06": {"both_charges_can_be_the_lowest": true, "mass_weighted_distortion_angstrom_root_u": 4.3, "from the edges of InP, eV": {"over_valence": -0.2, "under_conduction": 1.53}, "from the edges of amorphous Al₂O₃, eV": {"over_valence": 1.06, "under_conduction": 4.38}, "at the fixed atoms of charge +1": {"vertical_level_eV": 0.31, "relaxation_energy_eV": 0.51}, "eV in a cell of twice the area": -0.18}}], "charge_states": [{"charge": "+1", "formation_energy_eV": {"HSE06": -1.12, "HISS": -1.37}, "in_HSE06": {"net_spin_moment_mu_B": 1, "atoms": [{"atom": "O263", "bonds_angstrom": {"P25": 1.548, "In34": 2.107}, "bond_angles_degrees": [146.2], "iao_charge": -0.8}, {"atom": "P25", "bonds_angstrom": {"O263": 1.548, "In20": 2.595, "In17": 2.624, "In35": 2.798}, "bond_angles_degrees": [84.7, 102.9, 112.1, 114.4, 118.4, 118.9], "iao_charge": 0.54, "iao_charge_in_the_clean_stack": -0.32}, {"atom": "In34", "bonds_angstrom": {"O263": 2.107, "P42": 2.5, "P26": 2.513, "P41": 2.517}, "bond_angles_degrees": [88.1, 104.8, 106.2, 115.2, 117.7, 118.8], "iao_charge": 0.53, "iao_charge_in_the_clean_stack": 0.32}], "new_bonds_angstrom": {"P25–O263": 1.55, "In34–O263": 2.11}, "broken_bonds_angstrom": {"P25–In34": 3.5}, "largest_move_of_a_host_atom_angstrom": {"within 5 Å": 0.55, "beyond": 0.17}, "hirshfeld_spins": {"P25": 0.36, "O263": 0.18, "In35": 0.08, "P32": 0.07}, "hyperfine_couplings_MHz": [{"atom": "P25", "isotope": "P-31", "isotropic": 9.2, "principal_values": [-142.4, -127.3, 297.5]}, {"atom": "In35", "isotope": "In-115", "isotropic": -165.7, "principal_values": [-205.8, -204.5, -86.7]}, {"atom": "P32", "isotope": "P-31", "isotropic": 39.1, "principal_values": [9.1, 11.3, 97.0]}, {"atom": "In17", "isotope": "In-115", "isotropic": -70.5, "principal_values": [-90.6, -88.3, -32.4]}], "localised_orbitals": [{"eV": 0.22, "spin": "down", "filling": 0.0, "share_on_the_near_atoms": 0.74, "largest_shares": {"P25": 0.31, "O263": 0.15, "In35": 0.1, "P32": 0.07}}], "included_correction_for_periodic_images_eV": 0.05, "near_atoms_angstrom": {"O263": [-0.1, 0.44, 0.33], "P25": [-0.52, 1.3, -0.89], "In34": [1.46, -0.6, 1.28], "In17": [-2.05, -0.33, -2.26], "P41": [-0.28, -1.93, 2.52], "P26": [2.74, -1.77, -0.54], "In35": [-1.97, 2.78, 0.99], "In20": [1.31, 2.65, -2.13], "P30": [-3.28, -1.74, -0.53], "In33": [-1.78, -3.26, 0.92], "In18": [1.11, -3.16, -1.88], "P9": [-0.32, -1.75, -3.44], "P42": [2.74, 1.16, 2.52], "P46": [-3.25, 1.12, 2.41], "In49": [-1.74, -0.35, 3.9], "In21": [4.08, -0.23, -2.14], "P10": [2.69, 1.23, -3.74]}}, "change of HSE06's formation energy in a cell of twice the area, eV": 0.05}, {"charge": "0", "formation_energy_eV": {"HSE06": -1.32, "HISS": -1.5, "r²SCAN": -1.48}, "in_HSE06": {"net_spin_moment_mu_B": 0, "atoms": [{"atom": "O263", "bonds_angstrom": {"P25": 1.57, "In34": 2.047}, "bond_angles_degrees": [143.6], "iao_charge": -0.88}, {"atom": "P25", "bonds_angstrom": {"O263": 1.57, "In17": 2.544, "In20": 2.561, "In35": 2.562}, "bond_angles_degrees": [92.3, 105.8, 111.7, 114.6, 114.6, 116.3], "iao_charge": 0.45, "iao_charge_in_the_clean_stack": -0.32}, {"atom": "In34", "bonds_angstrom": {"O263": 2.047, "P42": 2.507, "P26": 2.519, "P41": 2.526}, "bond_angles_degrees": [88.1, 94.6, 115.4, 116.5, 117.5, 118.7], "iao_charge": 0.55, "iao_charge_in_the_clean_stack": 0.32}], "new_bonds_angstrom": {"P25–O263": 1.57, "In34–O263": 2.05}, "broken_bonds_angstrom": {"P25–In34": 3.44}, "largest_move_of_a_host_atom_angstrom": {"within 5 Å": 0.56, "beyond": 0.2}, "included_correction_for_periodic_images_eV": 0.0, "near_atoms_angstrom": {"O263": [0.0, 0.0, 0.0], "P25": [-0.53, 1.23, -0.82], "In34": [1.48, -0.62, 1.27], "In17": [-1.99, -0.25, -2.29], "P41": [-0.27, -1.92, 2.54], "In35": [-1.81, 2.68, 0.85], "P26": [2.8, -1.8, -0.52], "In20": [1.23, 2.59, -2.09], "P30": [-3.25, -1.7, -0.56], "In33": [-1.77, -3.21, 0.91], "In18": [1.11, -3.13, -1.86], "P42": [2.72, 1.18, 2.51], "P9": [-0.32, -1.77, -3.45], "P46": [-3.21, 1.16, 2.39], "In49": [-1.75, -0.33, 3.89], "In21": [4.09, -0.23, -2.13], "P10": [2.69, 1.23, -3.71]}}, "change of HSE06's formation energy in a cell of twice the area, eV": 0.07, "higher_forms_without_the_electronic_search": {"r²SCAN": [{"eV_higher": 0.07, "net_spin_moment_mu_B": 0, "new_bonds_angstrom": {"P26–O263": 1.58, "In34–O263": 2.06}, "broken_bonds_angstrom": {"P26–In34": 3.42}}, {"net_spin_moment_mu_B": 0, "new_bonds_angstrom": {"In17–O263": 2.06, "P25–O263": 1.58}, "broken_bonds_angstrom": {"In17–P25": 3.45}}, {"net_spin_moment_mu_B": 0, "new_bonds_angstrom": {"In17–O263": 2.06, "P25–O263": 1.57}, "broken_bonds_angstrom": {"In17–P25": 3.5}}]}}], "to_add_to_HSE06's_formation_energies_eV": {"with O from amorphous Al₂O₃ that is in equilibrium with the element Al": 5.0}, "HSE06's levels beyond that range, without the electronic search, eV": {"0/−1": 3.11, "0/−2": 1.68}, "charges_tried_and_not_held": {"HSE06": {"+2": "a hole lay in the stack's own filled states, wholly or in part"}, "r²SCAN": {"+2": "a hole lay in the stack's own filled states, wholly or in part", "+1": "a hole lay in the stack's own filled states, wholly or in part"}}, "agreement_of_the_functionals": {"formation_energies_of_one_sign": "2 of 2"}, "run_times": ["r²SCAN relaxation in our DFT code (262 atoms): 101 s on 16 vCPUs (AMD EPYC).", "search of the defect's forms with the learned potential PET-MAD, 2 runs (263 atoms): 301 to 500 s each on 16 vCPUs (AMD EPYC).", "r²SCAN single point with a search for lower states in our DFT code (262 atoms): 168 s on 16 vCPUs (AMD EPYC).", "r²SCAN rough single points on the proposed forms in our DFT code, 4 runs (263 atoms): 158 to 199 s each on 16 vCPUs (AMD EPYC 9755, Intel Xeon 6975P-C).", "r²SCAN relaxation in our DFT code, 29 runs (262 to 263 atoms): 12 to 39 s each on one H100.", "relaxations with a learned potential, and not DFT, 6 runs (263 atoms): 6 to 16 s each on one shared H100.", "r²SCAN single point with a search for lower states in our DFT code, 3 runs (263 atoms): 15 to 20 s each on one H100.", "HSE06 relaxation in our DFT code (262 atoms): 233 s on 32 vCPUs (AMD EPYC).", "HSE06 single point with a search for lower states in our DFT code (262 atoms): 54 s on one H200.", "HSE06 relaxation in our DFT code, 7 runs (263 to 525 atoms): 18 to 118 s each on one H100.", "HSE06 single point with a search for lower states in our DFT code, 3 runs (263 atoms): 45 to 62 s each on one H100.", "HISS single point with a search for lower states in our DFT code, 2 runs (263 atoms): 72 to 97 s each on one H100.", "HISS single point with a search for lower states in our DFT code (262 atoms): 61 s on one H200.", "TASK single point with a search for lower states in our DFT code, 2 runs (263 atoms): 13 to 18 s each on one H100.", "TASK single point with a search for lower states in our DFT code (262 atoms): 163 s on 16 vCPUs (AMD EPYC).", "HSE06 relaxation in our DFT code (524 atoms): 54 s on one H200."]}